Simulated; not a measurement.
{"formula": "ErAc2ScO6", "space_group": "P2_1/c", "property": "relaxed structure and formation energy", "method": {"name": "r²SCAN", "program": "our DFT code", "known_error": "On compounds of trivalent lanthanides with 4f in the core in our tests, it missed measured volumes by 1.5% and five formation enthalpies by 0.1 eV per atom on average."}, "notes": ["A learned potential took the relaxation's first steps, and DFT finished it. No distortion of lower symmetry was looked for, except any that an order of spins or orbitals brings, so the crystal may be unstable against one.", "The values with spin–orbit coupling rest on a further run, with no atom moved. All the others leave it out. In our tests on six compounds, our DFT code and VASP differed by 0.01 eV per atom on average in the coupling's effect on the formation energy.", "The hull is built from a list of measured and predicted phases of these elements, in the same method. Most of those were relaxed by a learned potential and then loosely by DFT, which in a few left the potential's cell as it was.", "A label such as O1 counts that element's sites, in the structure's order.", "Our list of phases has no other structure of this formula, so none was compared.", "Er is calculated as trivalent, with its 4f electrons held in the core, so their moment and levels are left out. Its PAW file is pslibrary's, regenerated with an added f projector that was set by agreement with VASP.", "Holding 4f in the core leaves false steps in formation energy from one lanthanide to the next. In our tests against measurement, and relative to La₂O₃, the sesquioxides in plain r²SCAN are bound too weakly by 0.4 eV for each Pr, 0.25 for Nd and 0.1 for Sm, and too strongly by up to 0.1 for Tb to Er and 0.2 for Tm. Gd's and Lu's, with 4f in the valence, are 0.15 and 0.2 too weak on that scale. The steps are smaller in alloys. The energy above the hull mostly cancels these steps. A frozen 4f shell overstates the lanthanides' contraction. In our r²SCAN tests against measured cells, insulators' volumes were typically 2% too large with Pr or Nd and 1 to 2% too small with Dy to Tm, against 0.5% too large with Y, La or Lu.", "Actinium has no stable isotope, so this crystal is radioactive.", "The gap in r²SCAN is usually too narrow, but the 4f levels that are left out, above all Pr's and Tb's, can really lie inside a wide gap, and make the real one narrower still.", "Its values with spin–orbit coupling are our DFT code's without it, plus the changes that VASP finds in r²SCAN, since our DFT code can't add it with our PAW files that hold 4f electrons in the core."], "values": {"formation_energy_eV_per_atom": -3.808, "energy_above_hull_meV_per_atom": 10, "band_gap_eV": 4.96, "gap_is_direct": true, "least_direct_gap_eV": 4.96, "density_g_per_cm3": 8.57, "volume_Å3_per_atom": 14.77, "magnetic_order_without_4f_moments": "none", "formation_energy_with_spin_orbit_eV_per_atom": -3.789, "band_gap_with_spin_orbit_eV": 4.9, "least_direct_gap_with_spin_orbit_eV": 4.9, "dimensions_of_bonding": 3, "is_polar": false, "nearest_neighbours_Å": {"Sc–O": 2.11, "Er–O": 2.22, "Ac–O": 2.49}, "neighbours": {"Er": "6 O (4 at 2.22 and 2 at 2.23 Å) [ErO₆ octahedron]", "Sc": "6 O (2 at 2.11 and 4 at 2.13 Å) [ScO₆ octahedron]", "Ac": "8 O at 2.49 to 3.00 Å [2 more O at 3.47 to 3.48 Å]", "O1": "1 Sc at 2.13 Å, 1 Er at 2.22 Å and 2 Ac at 2.49 and 2.64 Å", "O2": "1 Sc at 2.11 Å, 1 Er at 2.23 Å and 3 Ac (1 at 2.52, 1 at 2.80 and 1 at 3.00 Å)", "O3": "1 Sc at 2.13 Å, 1 Er at 2.22 Å and 3 Ac (1 at 2.52, 1 at 2.80 and 1 at 2.99 Å)"}, "shortest_distances_of_other_pairs_Å": {"Sc–Ac": 3.46, "Er–Ac": 3.46}, "lowest_mixture_of_other_formulas": [{"formula": "ErAcO3", "space_group": "Pnma", "share_of_atoms": 0.5, "formation_energy_eV_per_atom": -3.812, "structure_is_from": "our own calculations"}, {"formula": "AcScO3", "space_group": "Pnma", "share_of_atoms": 0.5, "formation_energy_eV_per_atom": -3.823, "structure_is_by_analogy": true}], "energy_above_that_mixture_meV_per_atom": 10}, "structure": {"cell": {"a": 5.893, "b": 5.985, "c": 10.226, "beta": 124.99}, "sites": [["Er", "2a", 0, 0, 0], ["Sc", "2d", 0.5, 0, 0.5], ["Ac", "4e", 0.2602, 0.0405, 0.7501], ["O", "4e", 0.1622, 0.0313, 0.2564], ["O", "4e", 0.2637, 0.7015, 0.0499], ["O", "4e", 0.3507, 0.2124, 0.0512]], "relaxed_in": "r²SCAN", "before_relaxation": {"source": "a calculated one from the Alexandria database", "space_group": "P2_1/c", "cell": {"a": 5.921, "b": 6.033, "c": 10.287, "beta": 124.91}, "sites": [["Er", "2a", 0, 0, 0], ["Sc", "2d", 0.5, 0, 0.5], ["Ac", "4e", 0.2613, 0.0428, 0.7501], ["O", "4e", 0.158, 0.0353, 0.2564], ["O", "4e", 0.2644, 0.6999, 0.0523], ["O", "4e", 0.3549, 0.2108, 0.0537]]}}, "notes_on_the_results": {"notes": ["Through its 6 O, Er shares faces with 2 Ac, edges with 4 Ac, and corners with 6 Sc and 2 Ac. Through its 6 O, Sc shares faces with 2 Ac, edges with 4 Ac, and corners with 6 Er and 2 Ac. Through its 8 O, Ac shares faces with 1 Er and 1 Sc, edges with 2 Er, 2 Sc and 4 Ac, and corners with 1 Er, 1 Sc and 6 Ac.", "The formation energy is relative to hcp Er (taken without spin, though weak 5d moments would lower that metal by about 20 meV per atom in r²SCAN with 4f frozen), hcp Sc (ferromagnetic in r²SCAN, unlike the real metal; the moments lower that metal by about 40 meV per Sc atom), fcc Ac and O₂ molecules.", "No moments survive from a start with parallel spins.", "The band gap is direct, at Γ.", "In VASP's r²SCAN, the gap with spin–orbit coupling is 4.91 eV, against 4.97 eV without it."]}, "run_times": {"relaxation_and_ground_state": ["The learned potential PET-OMat, first guess at the structure, which DFT may not use (20 atoms): 9 s on 4 vCPUs (AMD EPYC).", "Our DFT code, r²SCAN single point (20 atoms, 36 k-points, spin-polarised): 79 s on 4 vCPUs (Intel Xeon).", "Our DFT code, r²SCAN single point (20 atoms, 140 k-points): 18 s on 16 vCPUs (Intel Xeon).", "Our DFT code, r²SCAN relaxation (20 atoms, 36 k-points, 7 steps): 78 s on 16 vCPUs (Intel Xeon).", "Our DFT code, r²SCAN single point with band energies (20 atoms, 36 k-points, bands at 96 k-points): 31 s on 16 vCPUs (Intel Xeon).", "Our DFT code, r²SCAN single point with band energies (20 atoms, 36 k-points, bands at 20 k-points): 44 s on 4 vCPUs (Intel Xeon)."]}}